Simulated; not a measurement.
{"formula": "CaAg(SeO4)2", "space_group": "C2/m", "property": "electronic permittivity and Born charges", "method": {"name": "HSE06 perturbation theory, with the ions held, on the structure from r²SCAN, in its magnetic order and averaged over that order's domains", "program": "dft", "known_error": "In our tests of HSE06 on 15 magnetic insulators, beside four in which it gave no value or didn't finish, the electronic permittivity was typically 6% from the measured one, and no crystal's mean error was much over 10%, except in two compounds of Eu, whose values were 20 and 51% too high, but no tested crystal had a moment on a 4d or 5d metal."}, "notes": ["The indices and the reflectance, at normal incidence, hold well below the gap and above the vibrations, and the polarisability is by Clausius and Mossotti's relation. A single permittivity is a mean over directions, and the single index and the reflectance follow from the mean electronic permittivity. The principal indices are listed lowest first, and the birefringence is their spread.", "Tensors have x along a and y in the plane of a and b, and a Born tensor is that of the atom at its site's listed position, with a row for each direction of the field. An element's sites are numbered in the structure's order.", "The structure's stability wasn't tested in HSE06.", "The remaining notes are on the crystal's structure and ground state.", "r²SCAN can choose the wrong magnetic order, or give one to a crystal that really has none."], "caution": "Some of these results are doubtful; see the notes after them.", "structure": {"cell": {"a": 8.411, "b": 5.752, "c": 7.362, "beta": 94.75}, "sites": [["Ag", "2a", 0, 0, 0], ["Ca", "2c", 0, 0, 0.5], ["Se", "4i", 0.3591, 0, 0.2421], ["O", "4i", 0.25, 0, 0.0441], ["O", "4i", 0.2587, 0, 0.4216], ["O", "8j", 0.0273, 0.2648, 0.7505]], "relaxed_in": "r²SCAN", "starting_structure": "a calculated one, made by putting other elements into a structure from the Materials Project or the Crystallography Open Database and relaxing it with the learned potential PET-OMat"}, "values": {"electronic_permittivity": 3.3, "refractive_index": 1.82, "principal_refractive_indices": [1.722, 1.771, 1.95], "birefringence": 0.227, "reflectance_below_the_gap": 0.084, "electronic_polarisability_Å3_per_formula_unit": 18.4, "electronic_permittivity_tensor": [[3.69, 0, 0.28], [0, 3.14, 0], [0.28, 0, 3.07]], "born_charges_e": [{"site": "Ag", "mean": 2.48, "tensor": [[3.18, 0, -0.23], [0, 2.32, 0], [0.67, 0, 1.95]]}, {"site": "Ca", "mean": 2.66, "tensor": [[2.41, 0, 0.52], [0, 2.53, 0], [-0.67, 0, 3.03]]}, {"site": "Se", "mean": 3.89, "tensor": [[4.05, 0, 1.46], [0, 4.03, 0], [-0.08, 0, 3.58]]}, {"site": "O1", "mean": -1.59, "tensor": [[-2.32, 0, -1.47], [0, -0.83, 0], [-0.83, 0, -1.61]]}, {"site": "O2", "mean": -1.55, "tensor": [[-1.82, 0, 0.23], [0, -1.07, 0], [0.78, 0, -1.74]]}, {"site": "O3", "mean": -1.66, "tensor": [[-1.35, -0.83, -0.18], [-0.67, -2.28, -0.02], [0.06, -0.01, -1.36]]}]}, "ground_state": {"method": "r²SCAN", "program": "dft", "energy_above_hull_meV_per_atom": 34, "magnetic_order": "antiferromagnetic"}, "notes_on_the_results": {"notes": ["Where the gap without exact exchange is narrow or closed, as it is here, HSE06's electronic permittivity can be far off.", "The remaining notes are on the crystal's structure and ground state.", "Without a U, the gap in r²SCAN of a compound with moments on an open d shell can be several times too narrow."]}, "run_times": {"this_property": ["HSE06 single point (24 atoms, 36 k-points, spin-polarised): 33 s on 16 vCPUs (AMD EPYC).", "HSE06 DFPT permittivity and Born charges with their ground state (24 atoms, 36 k-points, further k-points of its own for the field's response, spin-polarised): 17 min on 32 vCPUs (Intel Xeon).", "Together these used 9.1 vCPU-hours."]}}